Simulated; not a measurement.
{"formula": "Cd2ZnO3", "space_group": "Imm2", "property": "point defect", "of": {"defect": "O vacancy", "site": ["O", "2b", 0, 0.5, 0.7157]}, "method": {"name": "HSE06 supercell at one k-point, with the atoms held where r²SCAN left them after a search in PBEsol, and corrected for its size", "program": "VASP 6.6.1, with our DFT code for the band gap and the permittivities, and pydefect 0.10.1 for the correction", "known_error": "Seven anion vacancies' levels were 0.5 eV from measured ones on average."}, "notes": ["Charges from +2 to 0 were calculated, in a supercell of 54 atoms whose images lie 10.3 Å apart. There, at one mean-value k-point, away from Γ, VASP relaxed eight defect structures with PBEsol, and then, with r²SCAN, the best at each charge that the defect held. A relaxation stops, often at its first step in the second functional, once it is predicted to gain under 4 meV more in the first or 8 meV in the second, and that gain is counted. One that runs out of steps may have up to 50 meV left. The size correction (after Kumagai and Oba) uses a static permittivity of 11.1 to 11.8 by axis, from our DFT code's perturbation theory with r²SCAN. That functional gives this crystal a direct gap of only 0.23 eV, so the permittivity is a rough one, from a coarse k-mesh that avoids the points of high symmetry. Of two sites it is on the one that is lowest at a charge of +2, by 0.05 eV in PBEsol. Its other charges were started only there, and on another site its levels may differ.", "A shallow level's depth isn't the hybrid's own, since the model takes its mass and permittivity from the study in r²SCAN.", "The remaining notes are on the crystal's structure and ground state.", "The gap of an oxide of Zn, Cd, In or tetravalent Sn in r²SCAN is often half the real one."], "caution": "Some of these results are doubtful; see the notes after them.", "values": {"host_band_gap_eV": 1.26, "stable_charges": [2, 1, 0], "further_charges_may_be_stable": true, "transition_levels": [{"charges": "+2/+1", "above_valence_band_eV": 1.22, "below_conduction_band_eV": 0.04, "kind": "shallow donor"}, {"charges": "+1/0", "above_valence_band_eV": 1.25, "below_conduction_band_eV": 0.01, "kind": "shallow donor"}]}, "structure": {"cell": {"a": 3.42, "b": 10.414, "c": 4.924}, "sites": [["Cd", "4d", 0, 0.3369, 0], ["Zn", "2a", 0, 0, 0.0044], ["O", "2b", 0, 0.5, 0.7157], ["O", "4d", 0, 0.1548, 0.7773]], "relaxed_in": "r²SCAN", "starting_structure": "a calculated one from the Alexandria database"}, "ground_state": {"method": "r²SCAN", "program": "our DFT code", "energy_above_hull_meV_per_atom": 77, "magnetic_order": "none"}, "notes_on_the_results": {"notes": ["VASP then ran HSE06 on three of the defect's structures and on the perfect cell, with the atoms held. Those are the states that were stable in r²SCAN or might become so, and the hybrid hasn't tested any other charge. The valence-band top is the perfect cell's highest level, moved by r²SCAN's step from its k-point to the true top, and the gap of 1.3 eV is HSE06's by our DFT code.", "As the Fermi level rises through the gap, the defect's charge goes from +2 to +1, then 0. (+2/+1) is shallow: no deeper state of its electron was found, and a hydrogen-like model with a calculated band mass of 0.1 free-electron masses binds it by roughly 0.042 eV. (+1/0) is shallow: no deeper state of its electron was found, and a hydrogen-like model with a calculated band mass of 0.1 free-electron masses binds it by roughly 0.011 eV. No negative state was found to be stable in the gap.", "Counting from the valence-band top, the study from r²SCAN's energies, in the same gap, has (+2/0) at 1.20 eV.", "At a charge of +2, its 2 nearest Zn (at first 2.00 Å away) move about 0.5 Å outwards, and its 2 nearest Cd (at first 2.20 Å away) move about 0.3 Å outwards.", "No run was made at a negative charge, since the search stops where PBEsol shows no level of the defect's own for more electrons, so such a state isn't ruled out.", "With so narrow a gap in r²SCAN the bands are far from parabolic, so the band mass is rough, and so is a shallow level's depth."]}, "run_times": {"this_property": ["Our DFT code, r²SCAN single point (6 atoms, 120 k-points): 5 s on 4 vCPUs (Intel Xeon 6975P-C).", "Our DFT code, HSE06 single point (6 atoms, 243 k-points): 35 s on 16 vCPUs (AMD EPYC).", "Our DFT code, r²SCAN single point with band energies (6 atoms, 243 k-points, bands at 4 k-points): 11 s on 4 vCPUs (Intel Xeon 6975P-C).", "Our DFT code, r²SCAN DFPT permittivity and Born charges with their ground state (6 atoms, 135 k-points): 6.2 min on 4 vCPUs (AMD EPYC 7R32).", "Our DFT code, r²SCAN DFPT Γ-point phonons with their ground state (6 atoms, 135 k-points): 12 min on 4 vCPUs (Intel Xeon 6975P-C).", "pydefect, finite-size charge corrections, 9 runs: 2 to 3 s each on 4 vCPUs, summing to 22 s.", "Its runs, timed or not, include those on the perfect crystal, and the semilocal search for the defect's structures."]}}